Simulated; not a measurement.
{"formula": "ZrCuGe", "space_group": "Pnma", "property": "electric field gradients and quadrupole couplings", "method": {"name": "r²SCAN", "program": "dft", "known_error": "In our tests on 74 crystals, 83 quadrupole couplings of various elements lay typically 10% from the measured ones, and within 25% four times in five, though small ones can be far off."}, "notes": ["The gradients are for atoms at rest. Vzz is the tensor's principal value of largest size. A coupling is the size of eQVzz/h, for the isotope's tabulated quadrupole moment Q (Stone, IAEA, INDC(NDS)-0833, 2021)."], "caution": "Some of these results are doubtful; see the notes after them.", "structure": {"cell": {"a": 6.56, "b": 4, "c": 7.367}, "sites": [["Zr", "4c", 0.0086, 0.25, 0.1973], ["Cu", "4c", 0.1734, 0.25, 0.5783], ["Ge", "4c", 0.2784, 0.25, 0.9013]], "relaxed_in": "r²SCAN", "starting_structure": "a calculated one from the Materials Project"}, "values": {"sites": {"Zr": {"Vzz_1e21_V_per_m2": -4.32, "asymmetry": 0.4, "isotope": "91Zr", "quadrupole_coupling_size_MHz": 18.4, "highest_NQR_line_MHz": 5.35}, "Cu": {"Vzz_1e21_V_per_m2": 1.42, "asymmetry": 0.59, "Vzz_axis": "at 71° to its shortest bond (to Ge)", "isotope": "63Cu", "quadrupole_coupling_size_MHz": 7.54, "highest_NQR_line_MHz": 3.98}, "Ge": {"Vzz_1e21_V_per_m2": 7.2, "asymmetry": 0.2, "isotope": "73Ge", "quadrupole_coupling_size_MHz": 34.1, "highest_NQR_line_MHz": 5.67}}}, "ground_state": {"method": "r²SCAN", "program": "dft", "energy_above_hull_meV_per_atom": 5, "magnetic_order": "none"}, "notes_on_the_results": {"notes": ["By Löwdin's projections, Cu's d orbitals hold 9.67 electrons, and dxy + dx²−y² − (dxz + dyz)/2 − dz² is −0.01, with z along the axis of Vzz. These counts move charge from anions to cations, so they compare only between sites with like neighbours, and to about 0.03 electron. A positive imbalance makes Vzz more positive, but uneven p orbitals, which aren't counted, often outweigh it.", "At Zr and Ge, a coarser mesh of k-points may change the gradient by up to a quarter, or by 0.04 × 10²¹ V/m² where it is small.", "The remaining notes are on the crystal's structure and ground state.", "The crystal lies 5 meV per atom above another structure of this formula, one built by analogy with a form of HfCuGe, in space group I4/mmm."]}, "run_times": {"this_property": ["r²SCAN single point with electric field gradients (12 atoms, 924 k-points): 16 s on 16 vCPUs (AMD EPYC).", "r²SCAN single point with electric field gradients (12 atoms, 450 k-points): 25 s on 4 vCPUs (AMD EPYC).", "r²SCAN single point (12 atoms, 450 k-points): 27 s on 4 vCPUs (AMD EPYC).", "Together these used 7.7 vCPU-minutes."]}}